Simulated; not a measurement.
{"property": "adsorption energy", "adsorbate": "H2O2", "adsorbate_name": "hydrogen peroxide", "adsorbate_formula": "H2O2", "surface": "bare wurtzite ZnO(10-10)", "series": ["Adsorption of oxidants on bare wurtzite ZnO(10-10), changing the oxidant", "Adsorption of H2O2 on the bare nonpolar faces of hexagonal semiconductors, changing the compound", "Adsorption of H2O2 on bare oxides, changing the oxide", "Adsorption of H2O2 on wurtzite ZnO(10-10), changing how the surface is ended"], "definition": "The energy of the slab with one adsorbate, less those of the relaxed clean slab and the free adsorbate, so that a negative one means binding. It has no zero-point, thermal or spin–orbit term.", "method": "Plane-wave PAW DFT, with a dipole correction and Gaussian smearing of 0.01 eV, extrapolated to none. r²SCAN+rVV10 relaxed the slabs at a cutoff of 570 eV with the Γ point. rev-vdW-DF2, RPBE-D3, HSE06-D3 and ωB97M-V are self-consistent single points on those structures, at 510 eV (570 for ωB97M-V). D3 is the dftd3 library's, with zero damping for RPBE and Becke–Johnson damping for HSE06. The free adsorbate is in a box, at Γ. The DFT code's cutoffs are the middle of a smooth edge, and its single points have its search for lower electronic states. The slab's runs have no spin, and that with the adsorbate was tested for a magnetic state.", "slab": "The slab was cut from the bulk crystal, with 4 bilayers, of which the lowest 2 are held. Its back is bare and relaxed. Its cell has 64 Zn and 64 O, and one adsorbate on one side, which is 0.75 per nm².", "search": "The learned potential PET-MAD with D3 proposed poses from 80 starts and 48 further moves. DFT took a few steps in 10 trials, and went on to relax 2. The search was for the whole molecule, and didn't look for its reactions, whose products may lie much lower. Starts were put in contact, so a barrier may lie between the gas and a structure here.", "known_errors": "Against 25 measured energies of small molecules on bare MgO, TiO₂ and ZnO, r²SCAN+rVV10 passed our check. It missed them by 0.12 eV on average (20% of their mean), always binding too strongly, and changes between like cases by 0.08 eV (23%). The other methods' errors in the energies were 9% in rev-vdW-DF2, 17% in RPBE-D3, 24% in HSE06-D3 and 19% in ωB97M-V. In 76 adsorptions of molecules on silicon and, less often, its oxide and nitride, mostly weak ones, the mean differences from our values corrected to CCSD(T) were 8% (0.05 eV) for r²SCAN+rVV10, 10% for rev-vdW-DF2, 12% for ωB97M-V, 15% for RPBE-D3 and 17% for HSE06-D3. In 70 random cases, two searches that were at least as thorough as this one differed by over 0.05 eV in five (by up to 1.2 eV, or about 50%), and in a sixth only one of them found a minimum with the molecule whole. So a lower structure is missed in a few per cent or more. In 25 cases, 1.3 to 2 times the area moved the energy by 0.02 eV on average (1%), and 0.19 at most. In 27 cases on nine crystalline faces, a slab half as thick again moved it by 0.01 eV on average (1%) and 0.08 at most, but on rutile TiO₂(110) the thickness moved it by up to 0.3 eV (12%).", "adsorption_energy_eV": {"r²SCAN+rVV10": -1.59, "rev-vdW-DF2": -1.44, "RPBE-D3": -1.49, "HSE06-D3": -1.41, "ωB97M-V": -1.49}, "agreement": "The 5 functionals agree on the sign. They span 0.18 eV, or 11% of r²SCAN+rVV10's value.", "log10_of_the_desorption_rate_per_s": {"about": "Only an estimate, which takes the binding energy for the barrier. Its prefactor of 1e15 per second is assumed, and could be off by two or three powers of ten. Each 0.1 eV of error in the energy is about another, and r²SCAN+rVV10 mostly binds too strongly, so the true rate is probably higher, and may lie outside the range. A reaction may come first.", "150 °C": {"r²SCAN+rVV10": -4, "range_over_the_functionals": [-4, -2]}, "300 °C": {"r²SCAN+rVV10": 1, "range_over_the_functionals": [1, 3]}}, "in_r²SCAN+rVV10": {"geometry": {"about": "A bond here is a distance within 0.4 Å of the sum of two covalent radii, or 0.3 Å with H.", "binding": "2 of its O are each bonded to 1 Zn of the surface. It donates 2 hydrogen bonds.", "bonds_to_the_surface": {"adsorbate O (which had bonds to 1 H and 1 O) to surface Zn (which had bonds to 3 O)": {"ang": [2.19, 2.19], "bond_index_ICOBI": [0.15, 0.15]}}, "hydrogen_bonds_ang": [{"adsorbate O–H···O": 1.55}, {"adsorbate O–H···O": 1.56}], "height_of_its_lowest_O_over_the_outermost_O_ang": 1.49, "its_most_changed_bonds_free_and_adsorbed_ang": {"O–H": [[0.965, 1.036], [0.966, 1.035]], "O–O": [[1.451, 1.473]]}, "largest_move_in_the_slab_but_for_H_ang": {"Zn": 0.3}, "shortest_distance_to_its_periodic_images_ang": 9.51}, "parts_of_the_energy_eV": {"straining_the_slab": 0.61, "straining_the_adsorbate": 0.53, "joining_the_two_in_those_shapes": -2.73}, "rVV10's_term_within_the_whole_eV": -0.19, "bader_charges_e": {"net_on_the_adsorbate's_atoms": -0.02, "at_its_closest_bonds_before_and_after": {"adsorbate O (which had bonds to 1 H and 1 O)": [-0.57, -0.65], "surface Zn (which had bonds to 3 O)": [1.25, 1.29]}}, "dipole_of_the_free_adsorbate_debye": 1.75, "shift_of_the_vacuum_level_on_adsorption_eV": 0.05, "vibrations": {"about": "Harmonic and unscaled. The slab is fixed but for atoms bonded to the adsorbate (unless 6.5 or more times as heavy as their partner), so some modes are partly the slab's. The zero-point change is with all of it fixed. The adsorbed list has only modes with over 12% of their kinetic energy on the adsorbate. Modes against the surface are rough, and those under 100 cm⁻¹ aren't listed.", "free_per_cm": [3758, 3757, 1439, 1333, 942, 377], "adsorbed_per_cm": [2582, 2426, 1553, 1520, 1056, 938, 872, 335, 306, 294, 245, 238, 133, 112], "change_of_zero_point_energy_on_adsorption_eV": 0.04}, "other_relaxed_structures": [{"binding": "1 of its O is bonded to 1 Zn of the surface. It donates 1 hydrogen bond.", "closest_bonds": ["adsorbate O (which had bonds to 1 H and 1 O) to surface Zn (which had bonds to 3 O), 2.07 Å"], "energy_from_the_same_zero_eV": -1.35}], "structure": {"about": "In Å, from the slab's nearest atom, with z along the outward normal.", "cell_ang": [[12.903, 0.0, 0.0], [0.0, 10.392, 0.0], [0.0, 0.0, 26.0]], "adsorbate": ["O -0.80 1.93 1.48", "O -2.27 1.93 1.48", "H -0.52 1.03 1.04", "H -2.55 1.03 1.04"], "nearest_atoms_of_the_slab": ["O 0.00 0.00 0.00", "O -3.07 0.00 0.00", "Zn -0.03 3.22 -0.11", "Zn -3.04 3.22 -0.11", "Zn -1.54 0.58 -1.10", "O -1.53 2.52 -1.14", "Zn 1.69 0.58 -0.83", "Zn -4.76 0.58 -0.83", "Zn 0.07 -1.84 -0.34", "Zn -3.14 -1.84 -0.34", "O 1.64 2.53 -0.91", "O -4.71 2.53 -0.91", "O 0.06 5.09 -0.01", "O -3.12 5.09 -0.01"]}}, "orbital_levels_from_the_vacuum_eV": {"about": "A thin slab's edges differ from a thick crystal's, and may be those of either face. An empty level within 1.2 eV of the vacuum is left out.", "r²SCAN+rVV10": {"clean_slab_over_the_whole_zone": {"highest_filled": -5.9, "lowest_empty": -4.64}, "free_adsorbate": {"highest_filled": -6.84}, "with_the_adsorbate_on_the_mesh": {"highest_filled": -5.96, "lowest_empty": -4.68, "shares_of_those_on_the_adsorbate": [0.0, 0.01]}}, "HSE06": {"clean_slab_over_the_whole_zone": {"highest_filled": -6.7, "lowest_empty": -4.16}, "free_adsorbate": {"highest_filled": -7.98}, "with_the_adsorbate_on_the_mesh": {"highest_filled": -6.77, "lowest_empty": -4.21, "shares_of_those_on_the_adsorbate": [0.0, 0.01]}}}, "runs_below": "They are those on the slab with its adsorbate, and any that ran out of memory. The references' had like inputs, and are left out with their warnings. The first steps were stopped after six on purpose, which the DFT code can call a failure.", "run_times": ["search for poses with the learned potential PET-MAD-S 1.6.0 and D3 (132 atoms): 921 s on 16 vCPUs (Intel Xeon).", "r²SCAN+rVV10 first steps from several poses in the DFT code, 3 runs (132 atoms): 370 to 1,028 s each on 8 vCPUs (Intel Xeon).", "r²SCAN+rVV10 relaxation (132 atoms): 97 s on 8 vCPUs (Intel Xeon).", "r²SCAN+rVV10 forces at displaced structures, for vibrations, in the DFT code (132 atoms): 961 s on 8 vCPUs (AMD EPYC).", "r²SCAN+rVV10 single point, 2 runs (132 atoms): 131 to 240 s each on 8 vCPUs (AMD EPYC).", "rev-vdW-DF2 and RPBE single points (132 atoms): 45 s on 8 vCPUs (AMD EPYC).", "HSE06 single point (132 atoms): 416 s on 8 vCPUs (AMD EPYC).", "ωB97M-V single point (132 atoms): 2,858 s on 8 vCPUs (Intel Xeon)."]}